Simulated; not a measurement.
{"formula": "Y2O3", "space_group": "Ia-3", "property": "sound speeds, the Debye temperature, and rough estimates of the thermal conductivity", "method": {"name": "Christoffel's equation for sound, starting from the crystal as relaxed in PBEsol", "program": "dft", "run_in": "PBEsol", "by_quantity": ["Debye temperature, longitudinal speed of sound, transverse speed of sound: PBEsol, from the elastic constants"], "in_general": "The elastic constants, from strained cells in the ground state's own method, give the speeds and the Debye temperature. Cahill's model gives the conductivity of a glass, and Slack's formula a rough one for the crystal, with no scattering calculated and the anharmonicity guessed from Poisson's ratio. In our test on 51 measured crystals, with r²SCAN's elastic constants, Slack's was typically off by a factor of 2.6, either way. The ground state's own program gives the stresses. Our own scripts fit the elastic constants to them, and apply the published formulas."}, "values": {"longitudinal_sound_speed_of_a_polycrystal_in_km/s": 6.77, "shear_sound_speed_of_a_polycrystal_in_km/s": 3.55, "Debye_mean_of_the_sound_speeds_in_km/s": 3.96, "highest_sound_speed_in_any_direction_in_km/s": 6.93, "lowest_sound_speed_in_any_direction_in_km/s": 3.24, "acoustic_impedance_of_a_polycrystal_in_MRayl": 34.7, "Debye_temperature_from_the_elastic_constants_in_K": 482, "least_lattice_thermal_conductivity_at_300_K_by_Cahill's_model_in_W/(m_K)": 1.08, "lattice_thermal_conductivity_at_300_K_by_Slack's_formula_in_W/(m_K)": 3.2}, "structure": {"cell": {"a": 10.544}, "sites": [["Y", "8a", 0, 0, 0], ["Y", "24d", 0.2828, 0, 0.25], ["O", "48e", 0.0985, 0.1407, 0.6298]], "relaxed_in": "PBEsol", "starting_structure": "a measured one from the Crystallography Open Database"}, "notes_on_the_results": {"notes": ["Sound, from the elastic constants by the DFT code's PBEsol: in a polycrystal 6.77 km/s lengthwise and 3.55 in shear, from a bulk modulus of 149 GPa, a shear modulus of 64.5 GPa and a density of 5.12 g/cm³. Its acoustic impedance is 34.7 MRayl.", "The three waves' speeds in km/s are 6.56, 3.77 and 3.77 along a. Over all directions they range from 3.24 to 6.93.", "Debye temperature: 482 K, from a mean speed of 3.96 km/s, which is over the single crystal's directions and weights the slowest waves most.", "Cahill's model gives 1.08 W/(m K) at 300 K for the conductivity that its lattice would have as a glass, which is roughly the least that it could have.", "Slack's formula gives 3.2 W/(m K) at 300 K, for 40 atoms in the primitive cell and a Grüneisen parameter of 1.84, which is only guessed from Poisson's ratio, 0.31. No scattering of phonons was calculated."]}, "run_times": {"this_calculation": ["PBEsol relaxation in a fixed cell for the elastic constants, 3 runs (40 atoms, 32 k-points): from 4 s (1 step) to 35 s (4 steps) on 16 vCPUs (AMD EPYC), summing to 74 s."]}}